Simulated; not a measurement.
{"formula": "YTh3O8", "space_group": "C2/m", "property": "refractive index and optical absorption", "method": {"name": "r²SCAN by independent particles, moved to HSE06's gap, without excitons, local fields, phonons or spin–orbit coupling", "program": "dft", "known_error": "We have no test on magnets, and in our tests on 54 other crystals with direct gaps over 1.2 eV, it missed the refractive index measured below the gap by 3% on average."}, "notes": ["The onsets share the error of HSE06's gap. We have no test on such magnets, and in our tests on 44 magnetic insulators of 3d metals HSE06 missed the measured gap by 0.7 eV on average.", "Coordinates of k are in the reciprocal axes of the conventional cell.", "The remaining notes are on the crystal's structure and ground state.", "Where the moments lie on non-metals, the gap in r²SCAN can be far narrower than a hybrid functional's.", "r²SCAN can choose the wrong magnetic order, or give one to a crystal that really has none."], "caution": "Some of these results are doubtful; see the notes after them.", "values": {"refractive_index_at_long_wavelengths": 2.22, "electronic_permittivity": 4.96, "refractive_index_at_589_nm": 2.83, "refractive_index_at_589_nm_by_polarisation": {"along b": 2.22, "at 22° from c": 2.35, "at 34° from a": 3.92}, "birefringence_at_long_wavelengths": 0.468, "birefringence_at_589_nm": 1.704, "abbe_number": null, "onset_of_direct_absorption_at_1_per_μm_eV": 2.05, "onset_above_band_gap_eV": 0.18, "onset_of_direct_absorption_at_10_per_μm_eV": 2.22, "direct_absorption_at_589_nm_per_μm": 4.1, "efficiency_of_an_ideal_solar_cell_0.5_μm_thick_by_direct_absorption_percent": 19.3}, "structure": {"cell": {"a": 6.756, "b": 3.993, "c": 13.01, "beta": 101.85}, "sites": [["Y", "2a", 0, 0, 0], ["Th", "2d", 0, 0.5, 0.5], ["Th", "4i", 0.2702, 0, 0.7549], ["O", "4i", 0.0394, 0, 0.1818], ["O", "4i", 0.1917, 0, 0.564], ["O", "4i", 0.3344, 0, 0.9466], ["O", "4i", 0.4219, 0, 0.3093]], "relaxed_in": "r²SCAN", "starting_structure": "a guess, made by putting other elements into another crystal's structure, and relaxing or resizing it with learned potentials"}, "ground_state": {"method": "r²SCAN", "program": "dft", "energy_above_hull_meV_per_atom": 74, "magnetic_order": "ferromagnetic", "kind_of_order_is_decided_in_this_method": false}, "notes_on_the_results": {"notes": ["Every transition is moved up by 1.06 eV, which makes the least direct gap 2.05 eV, as in HSE06. The band gap in HSE06 is 1.88 eV, and without phonons nothing is absorbed between the two.", "The transition across r²SCAN's least direct gap, at the zone-boundary point k = (0.5, 0.5, −0.5), is weak: its Kane energy 2|p|²/m is 0.10 eV, as a mean over polarisations. No transition at that point up to 3.0 eV higher has a mean Kane energy of 1 eV.", "Some polarisation reaches 1 per μm at 2.05 eV, and at 2.13 eV all of them do, a spread of 0.08 eV. The first polarisation lies perpendicular to the bc plane and the last at 6° from c, 84° apart.", "Up to 9 eV, the mean ε₂, smoothed by 0.1 eV, has a peak of 4.5 at 2.4 eV.", "Light of 589 nm lies above the direct gap, so the index there is the real part of a complex one, which we haven't tested and which can change fast with the wavelength. The mean index doesn't rise from 656 nm to 486, where it is 2.50 and 2.21, so it has no Abbe number.", "The mean indices, the absorption, its onsets and the efficiency are from n and k averaged over the three principal polarisations, whose permittivities are the eigenvalues of the complex tensor. The electronic permittivity is the mean of those eigenvalues in the static limit, and so needn't be the mean index squared. At 589 nm the three polarisations have indices of 2.22, 2.38 and 3.90, and coefficients 4πk/λ of 0.71, 2.0 and 9.7 per μm. The principal polarisations aren't all linear here, so their indices differ from those of linear ones, which give the birefringence. The onsets that are given for single polarisations are for linear ones, which needn't be these. Where the polarisations differ much, a real film or powder can be far from their mean, depending on its grains' size and orientation.", "Sunlight (AM1.5G) offers 17.5 mA/cm² above the band gap of 1.88 eV, of which a film 500 nm thick on a mirror, with no reflection at its front, absorbs 13.3 by direct transitions. With only the radiative loss of a perfect absorber with that gap, a film's efficiency would be 19.3%. That is as uncertain as the absorption near the edge.", "The shift exceeds the gap that it corrects, so the strength of the absorption near the edge is uncertain. Where that absorption is strong, the index is uncertain too, even at long wavelengths. In a magnet one shift for all transitions is crude, and those within an ion's own shell, which colour many such crystals, are missing.", "The remaining notes are on the crystal's structure and ground state.", "The crystal's relaxation began in space group R-3m with 12 atoms in the primitive cell, and didn't keep that symmetry.", "The magnetic order is undecided, since an order that lay near or below parallel spins in rougher runs has no final run on this structure."]}, "run_times": {"this_property": ["HSE06 single point with band energies (12 atoms, 42 k-points, bands at 9 k-points, spin-polarised): 30 s on 16 vCPUs (Intel Xeon).", "r²SCAN single point with independent-particle optics (12 atoms, 240 k-points, 60-point k-mesh for the optics, 126 bands, k·p interpolation between the k-points, spin-polarised): 40 s on 16 vCPUs (Intel Xeon).", "r²SCAN single point with independent-particle optics (12 atoms, 240 k-points, 1 k-point for the optics, 58 empty bands, spin-polarised): 26 s on 16 vCPUs (Intel Xeon).", "Together these used 26 vCPU-minutes."]}}